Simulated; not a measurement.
{"formula": "ScZr2Cu3", "space_group": "P4/mmm", "property": "altermagnetism and spin splitting", "method": {"name": "r²SCAN", "program": "dft", "known_error": "Its classing of a given order agreed with a second analysis for all 137 antiferromagnets in our tests, so it is as sure as the calculated order and structure."}, "notes": ["The remaining notes are on the crystal's structure and ground state.", "r²SCAN can give a metal moments that are too large, or that the real one lacks, and can choose the wrong order."], "caution": "The crystal's structure or ground state is in some doubt; see the notes after the results.", "structure": {"cell": {"a": 3.254, "c": 9.753}, "sites": [["Sc", "1a", 0, 0, 0], ["Zr", "2g", 0, 0, 0.333], ["Cu", "1d", 0.5, 0.5, 0.5], ["Cu", "2h", 0.5, 0.5, 0.1648]], "relaxed_in": "r²SCAN", "starting_structure": "a calculated one from the Alexandria database"}, "values": {"is_altermagnet": false, "largest_spin_moment_within_a_sphere_μB": 0.39}, "ground_state": {"method": "r²SCAN", "program": "dft", "energy_above_hull_meV_per_atom": 37, "magnetic_order": "antiferromagnetic", "kind_of_order_is_decided_in_this_method": false}, "notes_on_the_results": {"notes": ["In the calculated order, spins are parallel out to 5.64 Å, and opposed in 1/5 of the Zr–Zr pairs at 6.51 Å and in 1/4 at 7.27 Å. The real crystal's pattern can be another.", "It isn't an altermagnet, since a translation takes one spin's atoms to the other's, which makes the two spins' bands the same at every k-point. None of the orders that were searched is one.", "The remaining notes are on the crystal's structure and ground state.", "The magnetic order is undecided, since the lowest states are too close to rank with confidence."]}}